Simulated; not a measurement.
{"material": "amorphous C₉₁H₉ at 3.464 g/cm³", "family": "covalent amorphous films", "design": {"base": "C", "second": "H", "second_percent": 9, "third": null, "third_percent": 0, "fourth": null, "fourth_percent": 0, "packing": 105}, "nominal_atomic_percent": {"C": 91.0, "H": 9.0}, "method": "One cell of this glass, which learned potentials quenched from the melt and DFT then relaxed. One cell's values scatter about the glass's. Springs hindered gas molecules from forming while it was hot, and where there is Si they also hinder any O from bonding to C or H. The density is an input. So fast a quench leaves far more dangling bonds than a real film has, and the composition may really crystallise or unmix. VASP then calculated the cells in r²SCAN+rVV10 at one k-point, without spin. A cell counts as relaxed if no force is over 0.15 eV/Å. A learned potential proposes how the ions follow a strain or a field, and directions in which it slides are pinned. That can leave one cell's modulus a fifth too high. The moduli are Voigt's averages, an upper bound. Neighbours are counted within 0.4 Å of the sum of their covalent radii but not across four-membered rings, and their means are over the atoms other than hydrogen. The mean bond length averages each kind of bond's median, and leaves out bonds to hydrogen. The formation energy is from the elements' crystals and molecules, whose runs had their own cutoff and k-meshes, with no correction. The electrons' responses are plain r²SCAN's. The spectrum is of independent electrons on a finer mesh, with the empty bands raised by HSE06's shift. The index is at 633 nm, from ε∞ in a finite field, with that spectrum's dispersion. A defect's absorption can pull a cell's index below √ε∞.", "check_against_measurements": {"summary": "Against measurements on deposited films, at their measured densities, this method's mean error, and its root-mean-square error in a change, were: Young's modulus 15% high and 31% (9 cases, and 4 with no value); index 31% high and 76% (10 cases, and 7 with no value); dielectric constant κ 4% low and 23% (13 cases, and 1 with no value). Over amorphous materials of all sorts, they were 1% high and 2% for 50 bond lengths, and 1% high and 13% for 53 coordination numbers. The index did no better than predicting no change. No formation energy or thermal conductivity was compared.", "properties": {"Young's modulus": {"bar": "missed, with an error in a change of 31%, against a bar of 22% and 143% for predicting no change", "least_change_taken_as_resolved": "37%"}, "dielectric constant κ": {"bar": "missed, with an error in a change of 23%, against a bar of 15% and 40% for predicting no change", "least_change_taken_as_resolved": "27%"}, "mean bond length": {"bar": "missed, with an error in a change of 2.7% among films, against a bar of 2% and 22% for predicting no change", "least_change_taken_as_resolved": "4%"}, "mean coordination number": {"bar": "missed, with an error in a change of 13% (15% among films), against a bar of 10% and 69% for predicting no change", "least_change_taken_as_resolved": "17%"}}, "failed": {"refractive index": "an error in a change of 76%, against a bar of 3.5% and 18% for predicting no change"}}, "atoms_in_the_cell": {"C": 100, "H": 10}, "density_g_per_cm3": 3.464, "youngs_modulus_gpa": 1006.367, "mean_coordination": 3.9, "mean_bond_length_angstrom": 1.511, "formation_energy_ev_per_atom": 0.57, "pressure_gpa": 39.315, "bulk_modulus_gpa": 486.17, "shear_modulus_gpa": 435.656, "hse06_gap_between_levels_at_gamma_ev": 1.316, "failures": ["It gave no response to a field. Its ε∞ was very uneven or far too large, as a level in the gap can make it, and is left out."], "structure_from_the_learned_potential": {"cubic_cell_side_angstrom": 8.342, "positions_angstrom": {"C": [[6.865, 7.503, 2.533], [1.519, 2.121, 0.598], [6.376, 5.577, 5.405], [3.155, 0.104, 4.535], [7.941, 3.751, 5.916], [1.82, 5.556, 6.769], [0.545, 0.225, 7.396], [2.039, 4.424, 7.758], [7.583, 5.142, 6.296], [3.064, 6.55, 2.765], [1.236, 5.059, 0.59], [3.619, 4.4, 7.965], [5.609, 3.102, 0.679], [1.806, 2.868, 7.636], [4.087, 3.132, 7.179], [1.516, 4.218, 1.759], [6.017, 0.312, 0.713], [1.94, 6.445, 0.609], [0.412, 6.18, 6.48], [4.121, 2.206, 3.169], [8.072, 7.28, 7.399], [7.388, 4.768, 1.905], [6.714, 2.996, 6.286], [1.277, 0.801, 2.677], [3.206, 0.749, 7.237], [1.468, 5.723, 4.484], [4.974, 3.378, 3.034], [8.038, 5.308, 0.555], [5.557, 7.221, 3.149], [4.902, 5.283, 5.864], [5.806, 0.897, 4.175], [7.13, 1.813, 7.069], [1.794, 6.268, 3.201], [7.926, 7.396, 4.644], [2.751, 1.509, 1.205], [3.195, 3.947, 5.089], [2.791, 3.882, 1.927], [7.399, 2.824, 3.634], [3.734, 4.6, 1.167], [4.52, 3.842, 5.812], [5.653, 8.286, 6.981], [6.315, 1.242, 1.807], [5.027, 4.015, 1.693], [2.389, 6.771, 7.531], [5.676, 6.256, 0.82], [0.906, 1.101, 5.205], [4.614, 8.215, 2.481], [4.583, 5.538, 7.267], [1.82, 8.227, 5.428], [4.315, 6.935, 0.633], [5.961, 1.084, 7.738], [7.667, 3.234, 2.15], [2.473, 0.409, 2.115], [1.329, 2.376, 4.553], [8.209, 1.023, 6.318], [6.814, 2.464, 1.204], [5.548, 7.755, 4.531], [1.993, 8.187, 6.995], [6.703, 7.498, 6.692], [3.817, 1.119, 0.286], [3.84, 6.102, 5.139], [6.69, 7.308, 1.056], [5.879, 5.623, 7.922], [2.663, 2.589, 5.254], [4.168, 7.575, 5.232], [3.894, 6.811, 7.554], [7.363, 0.553, 2.512], [0.183, 3.412, 4.553], [0.799, 2.991, 1.921], [5.169, 1.157, 2.834], [4.864, 2.152, 8.134], [2.932, 2.51, 2.377], [5.492, 5.731, 3.12], [0.412, 1.169, 0.327], [5.922, 5.18, 1.835], [2.9, 2.264, 6.77], [7.873, 6.781, 3.264], [0.764, 6.772, 2.581], [5.608, 3.022, 5.264], [7.983, 0.546, 4.881], [2.547, 5.313, 5.43], [3.293, 6.169, 1.373], [4.271, 7.993, 6.689], [0.825, 6.899, 5.244], [3.665, 1.654, 4.557], [0.78, 7.303, 1.284], [6.614, 7.034, 5.321], [6.081, 3.552, 3.96], [7.96, 6.831, 0.483], [0.518, 4.711, 3.998], [7.23, 1.275, 3.876], [4.582, 8.311, 0.987], [5.049, 1.684, 5.135], [0.301, 0.452, 1.643], [7.725, 5.304, 3.327], [7.722, 2.223, 0.027], [1.537, 2.223, 3.014], [6.43, 5.028, 4.038], [3.288, 8.018, 3.013], [7.111, 5.13, 7.7]], "H": [[0.376, 3.551, 6.597], [5.117, 1.23, 6.079], [3.389, 4.097, 4.022], [4.548, 5.245, 3.273], [6.297, 3.614, 7.048], [8.183, 3.184, 8.261], [0.958, 2.588, 7.072], [1.054, 0.193, 3.512], [5.964, 3.811, 8.312], [3.712, 6.055, 3.968]]}}, "structure_relaxed_by_dft": {"cubic_cell_side_angstrom": 8.342, "positions_angstrom": {"C": [[6.859, 7.503, 2.529], [1.524, 2.11, 0.633], [6.369, 5.563, 5.392], [3.188, 0.132, 4.596], [7.982, 3.763, 5.844], [1.799, 5.546, 6.782], [0.55, 0.221, 7.403], [2.028, 4.409, 7.804], [7.594, 5.134, 6.265], [2.869, 6.965, 2.525], [1.232, 5.039, 0.661], [3.605, 4.402, 7.989], [5.606, 3.104, 0.679], [1.81, 2.864, 7.671], [4.086, 3.122, 7.202], [1.463, 4.251, 1.989], [6.029, 0.315, 0.708], [1.912, 6.434, 0.599], [0.407, 6.176, 6.47], [4.122, 2.182, 3.173], [8.076, 7.272, 7.394], [7.37, 4.747, 1.881], [6.752, 3.002, 6.253], [1.283, 0.727, 2.677], [3.208, 0.739, 7.252], [1.509, 5.736, 4.431], [4.905, 3.4, 3.03], [8.029, 5.283, 0.553], [5.561, 7.239, 3.148], [4.901, 5.274, 5.868], [5.824, 0.896, 4.209], [7.151, 1.82, 7.055], [1.791, 6.404, 3.188], [7.92, 7.379, 4.643], [2.758, 1.468, 1.238], [3.191, 3.942, 5.126], [2.814, 3.886, 2.06], [7.386, 2.811, 3.605], [3.705, 4.598, 1.197], [4.522, 3.833, 5.838], [5.664, 8.278, 6.997], [6.33, 1.251, 1.808], [5.001, 4.021, 1.667], [2.376, 6.762, 7.526], [5.673, 6.248, 0.799], [0.914, 1.101, 5.212], [4.649, 8.25, 2.505], [4.58, 5.541, 7.265], [1.829, 8.221, 5.433], [4.325, 6.935, 0.615], [5.971, 1.093, 7.734], [7.67, 3.21, 2.126], [2.489, 0.239, 2.142], [1.336, 2.356, 4.528], [8.214, 1.016, 6.319], [6.819, 2.464, 1.187], [5.557, 7.756, 4.546], [1.992, 8.175, 6.995], [6.697, 7.475, 6.713], [3.82, 1.102, 0.301], [3.835, 6.101, 5.15], [6.688, 7.302, 1.052], [5.904, 5.628, 7.894], [2.659, 2.583, 5.275], [4.184, 7.583, 5.262], [3.89, 6.815, 7.548], [7.368, 0.544, 2.506], [0.198, 3.408, 4.481], [0.831, 2.94, 1.919], [5.209, 1.185, 2.849], [4.862, 2.141, 8.14], [2.939, 2.449, 2.38], [5.47, 5.751, 3.088], [0.416, 1.168, 0.327], [5.905, 5.177, 1.81], [2.892, 2.25, 6.797], [7.847, 6.757, 3.256], [0.716, 6.779, 2.567], [5.615, 3.029, 5.261], [8.0, 0.527, 4.879], [2.533, 5.306, 5.446], [3.274, 6.222, 1.342], [4.278, 8.001, 6.694], [0.827, 6.874, 5.222], [3.681, 1.672, 4.592], [0.741, 7.295, 1.253], [6.607, 7.015, 5.327], [6.065, 3.545, 3.945], [7.943, 6.81, 0.478], [0.622, 4.657, 3.777], [7.241, 1.264, 3.879], [4.59, 8.316, 0.997], [5.057, 1.7, 5.154], [0.305, 0.429, 1.629], [7.702, 5.29, 3.281], [7.728, 2.23, 0.016], [1.559, 2.141, 3.01], [6.413, 5.019, 4.015], [3.381, 8.134, 3.151], [7.123, 5.088, 7.68]], "H": [[0.433, 3.563, 6.507], [5.059, 1.327, 6.127], [3.387, 4.085, 4.072], [4.486, 5.356, 3.177], [6.355, 3.628, 7.013], [8.188, 3.195, 8.248], [0.953, 2.605, 7.111], [1.0, 0.175, 3.524], [5.95, 3.802, 8.306], [3.818, 5.956, 4.109]]}}, "run_times": ["melt and quenches on learned NEPs in LAMMPS, and an anneal on PET-MAD-S 1.6, 6 runs (108 to 110 atoms): 6,392 to 7,489 s each on 4 vCPUs (AMD EPYC).", "r²SCAN+rVV10 relaxation in VASP, 6 runs (108 to 110 atoms): 338 to 1,140 s each on 16 vCPUs (AMD EPYC).", "r²SCAN response to a field in VASP, with no result: 229 s on 16 vCPUs (AMD EPYC).", "r²SCAN+rVV10 elastic constants in VASP, 6 runs (108 to 110 atoms): 714 to 1,072 s each on 16 vCPUs (AMD EPYC, Intel Xeon).", "HSE06 levels in VASP, 4 runs (108 to 110 atoms): 62 to 284 s each on 16 vCPUs (AMD EPYC, Intel Xeon).", "r²SCAN optical spectrum in VASP, 4 runs (108 to 110 atoms): 209 to 346 s each on 16 vCPUs (AMD EPYC, Intel Xeon).", "r²SCAN response to a field in VASP, 3 runs (109 to 110 atoms): 272 to 1,125 s each on 16 vCPUs (AMD EPYC, Intel Xeon).", "r²SCAN+rVV10 force constants in VASP, 2 runs (109 to 110 atoms): 323 to 748 s each on 16 vCPUs (AMD EPYC, Intel Xeon).", "r²SCAN+rVV10 force constants in VASP, with no result: 341 s on 16 vCPUs (AMD EPYC)."]}